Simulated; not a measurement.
{"formula": "LuYO2(O2)", "space_group": "Cm", "property": "electronic permittivity and Born charges", "method": {"name": "HSE06 perturbation theory, with the ions held, on the structure from r²SCAN", "program": "dft", "known_error": "In our tests of HSE06 on 19 crystals without moments, the electronic permittivity was typically 2% from the measured one, and at worst 35% too low."}, "notes": ["The indices and the reflectance, at normal incidence, hold well below the gap and above the vibrations, and the polarisability is by Clausius and Mossotti's relation. A single permittivity is a mean over directions, and the single index and the reflectance follow from the mean electronic permittivity. The principal indices are listed lowest first, and the birefringence is their spread.", "Tensors have x along a and y in the plane of a and b, and a Born tensor is that of the atom at its site's listed position, with a row for each direction of the field. An element's sites are numbered in the structure's order.", "The structure's stability wasn't tested in HSE06.", "The remaining notes are on the crystal's structure and ground state.", "The gap in r²SCAN is typically 20 to 30% too narrow, by our tests."], "structure": {"cell": {"a": 6.77, "b": 3.65, "c": 6.103, "beta": 96.04}, "sites": [["Lu", "2a", 0, 0, 0], ["Y", "2a", 0.3635, 0, 0.457], ["O", "2a", 0.0346, 0, 0.3693], ["O", "2a", 0.327, 0, 0.0773], ["O", "2a", 0.5872, 0, 0.7842], ["O", "2a", 0.7745, 0, 0.6817]], "relaxed_in": "r²SCAN", "starting_structure": "a calculated one from the Alexandria database"}, "values": {"electronic_permittivity": 3.67, "refractive_index": 1.92, "principal_refractive_indices": [1.867, 1.874, 2.005], "birefringence": 0.138, "reflectance_below_the_gap": 0.099, "electronic_polarisability_Å3_per_formula_unit": 8.43, "electronic_permittivity_tensor": [[3.92, 0, -0.2], [0, 3.48, 0], [-0.2, 0, 3.61]], "born_charges_e": [{"site": "Lu", "mean": 3.57, "tensor": [[3.62, 0, 0.02], [0, 3.55, 0], [0.06, 0, 3.53]]}, {"site": "Y", "mean": 3.68, "tensor": [[3.7, 0, -0.03], [0, 3.63, 0], [0.06, 0, 3.7]]}, {"site": "O1", "mean": -2.35, "tensor": [[-2.55, 0, 0.12], [0, -2.29, 0], [0.08, 0, -2.21]]}, {"site": "O2", "mean": -2.3, "tensor": [[-2.53, 0, 0.12], [0, -2.24, 0], [0.1, 0, -2.13]]}, {"site": "O3", "mean": -1.26, "tensor": [[-1.04, 0, -0.17], [0, -1.33, 0], [-0.18, 0, -1.39]]}, {"site": "O4", "mean": -1.33, "tensor": [[-1.2, 0, -0.05], [0, -1.31, 0], [-0.11, 0, -1.49]]}]}, "ground_state": {"method": "r²SCAN", "program": "dft", "energy_above_hull_meV_per_atom": 17, "magnetic_order": "none"}, "run_times": {"this_property": ["HSE06 single point (6 atoms, 36 k-points): 7 s on 16 vCPUs (AMD EPYC).", "HSE06 DFPT permittivity and Born charges with their ground state (6 atoms, 36 k-points, 96-point k-mesh for the field's response in a reduced basis, 896-point k-mesh for the sum of the electric susceptibility, 48-point k-mesh for the exact exchange in that response): 8.0 min on 32 vCPUs (AMD EPYC).", "Together these used 4.3 vCPU-hours."]}}